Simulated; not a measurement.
{"formula": "Fe3Ge2", "space_group": "P-6m2", "property": "magnetic ground state among collinear orders", "method": {"name": "r²SCAN", "program": "dft", "known_error": "On metals of V to Ni other than oxides and halides in our tests, it told rightly whether a magnet has a net moment or is an antiferromagnet in 82 of 96, made strong magnets' net moments 14% too large on average, and gave moments to 13 of 22 that have no magnetic order. Its competing phases and elements may have used any of our builds. Put on one zero, their energies agreed within 0.13 meV per atom in nine of ten, but about one magnetic run in fifty ended in another state."}, "notes": ["The moments are spins alone, and a site's is that within a sphere whose radius is about 0.4 of its atom's shortest bond.", "A label such as Fe1 counts that element's sites, in the structure's order.", "Moments that are too large can reverse the polarisation's sign, as they do in iron.", "r²SCAN puts the magnetic metals Cr, Fe and Co too low in energy beside many of their compounds, so one that has been made can seem unstable, most of all where that element is among its competing phases.", "In our tests r²SCAN made most magnetic metals' net moments too large, a few by over half. A weak moment can be several times too large, and even a large one may not be real."], "caution": "Some of these results are doubtful; see the notes after them.", "structure": {"cell": {"a": 4.003, "c": 4.955}, "sites": [["Fe", "1a", 0, 0, 0], ["Fe", "2h", "1/3", "2/3", 0.2565], ["Ge", "1b", 0, 0, 0.5], ["Ge", "1e", "2/3", "1/3", 0]], "relaxed_in": "r²SCAN", "starting_structure": "a calculated one from the Alexandria database"}, "values": {"magnetic_order": "ferromagnetic", "kind_of_order_is_decided_in_this_method": true, "net_moment_μB_per_formula_unit": 6.99, "magnetisation_T": 1.19, "site_moments_μB": {"Fe1": 2.02, "Fe2": 2.72, "Ge1": -0.14, "Ge2": -0.09}, "spin_polarisation_at_fermi_level_percent": -34, "list_of_orders": [{"order": "parallel spins", "energy_meV_per_magnetic_atom": 0}, {"order": "spins opposed in none of the Fe2–Fe2 pairs at 2.41 Å, none at 2.54 Å, 1/3 of the Fe1–Fe2 pairs at 2.64 Å and all at 4.79 Å", "energy_meV_per_magnetic_atom": 74}, {"order": "spins opposed in none of the Fe2–Fe2 pairs at 2.41 Å, none at 2.54 Å, 1/3 of the Fe1–Fe2 pairs at 2.64 Å and 2/3 at 4.79 Å", "energy_meV_per_magnetic_atom": 79}, {"order": "spins opposed in all of the Fe2–Fe2 pairs at 2.41 Å, none at 2.54 Å, none of the Fe1–Fe2 pairs at 2.64 Å and none at 4.79 Å", "energy_meV_per_magnetic_atom": 141}]}, "measured": ["Measured on Fe1.5Ge (alloy, Ni2In type, P63/mmc): saturation moment per atom 0.84 μB."], "ground_state": {"method": "r²SCAN", "program": "dft", "energy_above_hull_meV_per_atom": 94}, "notes_on_the_results": {"notes": ["By their coarse meshes of k-points, the list's energies can be several meV off.", "The polarisation is averaged over about 0.1 eV, and is negative since it favours the minority spin.", "Another structure of this formula, one built by analogy with a form of Fe₃Sn₂, in space group R-3m, lies 70 meV per atom below the crystal.", "This is the lowest state found from 18 collinear starts. The list's distances and energies, per Fe, are from rougher runs with fewer k-points, on the structure relaxed from parallel spins. With the two compared states relaxed and with the full k-points, the best other state lies 46 meV per Fe higher. The list leaves out further states, from +135 up.", "The best other state, which lay at +74 meV per Fe in the rougher runs, has relaxed into a structure that differs from the ground state's by a strain of up to 2.8% and shifts of up to 0.08 Å. A start with parallel spins that is relaxed from there reaches no clearly lower form."]}}